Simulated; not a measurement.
{"formula": "SrSbS2F", "space_group": "P-1", "property": "point defect", "of": {"defect": "Te on Sb's site", "site": ["Sb", "2i", 0.2295, 0.9635, 0.3688]}, "method": {"name": "r²SCAN+rVV10 supercell at one k-point, searched from several starting structures in PBEsol, corrected for its size, and set against HSE06's band edges", "program": "VASP 6.6.1, with our DFT code for the band edges and the permittivity, and pydefect 0.10.1 for the correction"}, "notes": ["Charges from +1 to −1 were calculated, in a supercell of 80 atoms whose images lie 11.7 Å apart. There, at one mean-value k-point, away from Γ, VASP relaxed twelve defect structures with PBEsol, and then, with r²SCAN+rVV10, the best at each charge that the defect held. A relaxation stops, often at its first step in the second functional, once it is predicted to gain under 4 meV more in the first or 8 meV in the second, and that gain is counted. One that runs out of steps may have up to 50 meV left. The size correction (after Kumagai and Oba) uses a static permittivity of 10.0 to 14.3 by axis. Of two sites it is on the one that is lowest at a charge of +1, by 0.04 eV in PBEsol. Its other charges were started only there, and on another site its levels may differ.", "Only the nearest neighbours are listed, so longer bonds may be left out.", "The remaining notes are on the crystal's structure and ground state.", "The gap in r²SCAN+rVV10 is typically 20 to 30% too narrow, by our tests."], "caution": "Some of these results are doubtful; see the notes after them.", "structure": {"cell": {"a": 5.785, "b": 5.857, "c": 13.34, "alpha": 85.58, "beta": 86.12, "gamma": 89.84}, "sites": [["Sr", "2i", 0.2318, 0.4792, 0.106], ["Sr", "2i", 0.2682, 0.0162, 0.8939], ["Sb", "2i", 0.2295, 0.9635, 0.3688], ["Sb", "2i", 0.2735, 0.5975, 0.6318], ["S", "2i", 0.1599, 0.3813, 0.3772], ["S", "2i", 0.2186, 0.9615, 0.1909], ["S", "2i", 0.2809, 0.5278, 0.8093], ["S", "2i", 0.335, 0.0203, 0.6291], ["F", "2i", 0.0001, 0.2489, 0.9993], ["F", "2i", 0.5, 0.2516, 0.9992]], "relaxed_in": "r²SCAN+rVV10", "starting_structure": "a calculated one from the Open Quantum Materials Database"}, "values": {"host_band_gap_eV": 2.06, "stable_charges": null, "transition_levels": [{"charges": "+1/0", "above_valence_band_eV": null, "below_conduction_band_eV": null}, {"charges": "0/-1", "above_valence_band_eV": null, "below_conduction_band_eV": null}], "formation_energy_with_fermi_level_at_valence_band_top_eV": {"+1": -1.01, "0": null, "-1": 1.69}, "formation_energy_with_fermi_level_in_mid_gap_eV": null, "growth_for_these_energies": {"favours_the_defect": "most", "chemical_potentials_from_elements_at_0_K_eV": {"Te": 0.0, "Sb": -0.99}, "in_equilibrium_with": ["elemental S", "elemental Te", "solid SrF₂ from the Materials Project", "solid SrTeS₃ (structure by analogy)"]}, "unpaired_electrons": {"+1": 0, "0": 1, "-1": 0}}, "ground_state": {"method": "r²SCAN+rVV10", "program": "our DFT code", "energy_above_hull_meV_per_atom": 0, "magnetic_order": "none"}, "notes_on_the_results": {"notes": ["Aligned by the mean electrostatic potential, HSE06's valence-band top lies 0.31 eV below r²SCAN+rVV10's, and its conduction-band bottom 0.16 eV above r²SCAN+rVV10's, whose gap is 1.59 eV with the supercell's settings. These values leave out spin–orbit coupling, which hardly changes the ground state's gap. Unless it is said below, a deep level stays put while those edges move, so its depth changes by that edge's shift.", "The charges' crossing (+1/−1) lies 1.35 eV above the valence-band top.", "At a charge of +1, it has 3 S at 2.32 to 2.42 Å, where Sb had 3 S at 2.38 to 2.52 Å. At a charge of −1, it has 2 S at 2.39 Å, where Sb had 3 S at 2.38 to 2.52 Å (of which 1 S is now 3.12 Å away), and lies 0.4 Å off the site. At a charge of 0 the defect has the localised electron. 34% of its orbital is on one Te, with 25% in all on two S and 7% on one Sb, up to 5.8 Å away. The Te's 3 bonds to S, of 2.32 to 2.42 Å, change by between −0.02 and +0.47 Å.", "The following capture's numbers are only for information, and aren't settled, since the energy of one of its two charges isn't. At a charge of 0 the defect can capture a hole from the valence-band top, which frees 1.19 eV. The atoms then move, by 4.0 amu^½ Å in mass-weighted distance, and give 0.66 eV to phonons, so the emission peaks at 0.53 eV. Of that relaxation, 0.11 eV is the correction for the cell's size, mostly for the ions' polarisation beyond it. The motion and its forces are only those within the cell. By the forces that set off that motion, the phonons' mean energy is 19 meV, and so the Huang–Rhys factor is 34. That makes the band 0.27 eV wide at half its height in the cold, and 0.45 eV at 300 K. The two states' parabolas cross 0.11 eV up, which is the classical barrier to capture without light. Any error in HSE06's gap passes into these energies.", "At a charge of 0 the electron is loosely trapped. In our tests such ones came out up to 1.1 eV deeper than in HSE06, so that charge's energy and levels aren't settled. That charge may be the lowest in mid-gap, so the energy there isn't settled.", "These numbers aren't settled, and are only for information. The charges that came out stable are +1, 0 and −1. With the Fermi level at the valence-band top, the formation energy came out at 0.19 eV at a charge of 0. A localised carrier's energy is from an orbital of the distorted cell without it, and moves with its band edge from r²SCAN to HSE06. Counted from the valence-band top, the runs put the level (+1/0) at 1.19 eV and the level (0/−1) at 1.50 eV. In mid-gap the formation energy came out at 0.02 eV.", "F₂ is taken as no richer than at 1000 K and 1 bar, and all else is at 0 K. With the Fermi level less than 1.01 eV above the valence-band top, or less than 0.37 eV below the conduction-band bottom, its energy is below zero, so it would form until it had pushed the Fermi level back."], "on_the_method": {"known_error": "Twenty donors' levels were 0.15 eV from measured ones on average, but the seven deeper than 0.1 eV were 0.4 off and the worst 1.4; formation energies were 0.5 eV off for Schottky and Frenkel pairs, nearly all in halides, and a like calculation of neutral oxygen vacancies was 0.8 eV off."}}, "run_times": {"this_property": ["Our DFT code, r²SCAN single point (20 atoms, 24 k-points): 19 s on 4 vCPUs (AMD EPYC).", "Our DFT code, r²SCAN single point (20 atoms, 100 k-points): 16 s on 16 vCPUs (AMD EPYC).", "Our DFT code, r²SCAN single point with band energies, 3 runs (20 atoms, 24 k-points): from 8 s (bands at 15 k-points) to 13 s (bands at 70 k-points) on 16 vCPUs (AMD EPYC), summing to 33 s.", "Our DFT code, HSE06 single point with band energies (20 atoms, 24 k-points, bands at 3 k-points): 2.0 min on 32 vCPUs (Intel Xeon).", "Our DFT code, r²SCAN single point with band energies (20 atoms, 50 k-points, bands at 4 k-points): 13 s on 16 vCPUs (Intel Xeon).", "Our DFT code, r²SCAN DFPT Γ-point phonons, permittivity and Born charges with their ground state (20 atoms, 36 k-points, further k-points of its own for the field's response): 4.0 min on 16 vCPUs (Intel Xeon).", "pydefect, finite-size charge corrections, 16 runs: 2 to 4 s each on 4 vCPUs, summing to 42 s.", "Its runs, timed or not, include those on the perfect crystal, and any on an element, but not those behind its hull of competing phases."]}}